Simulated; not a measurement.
{"formula": "AgGaCr4Se8", "space_group": "F-43m", "property": "electronic permittivity and Born charges", "method": {"name": "HSE06 perturbation theory, with the ions held, on the structure from r²SCAN, in its magnetic order", "program": "dft", "known_error": "In our tests of HSE06 on 15 magnetic insulators, beside four in which it gave no value or didn't finish, the electronic permittivity was typically 6% from the measured one, and no crystal's mean error was much over 10%, except in two compounds of Eu, whose values were 20 and 51% too high."}, "notes": ["The indices and the reflectance, at normal incidence, hold well below the gap and above the vibrations, and the polarisability is by Clausius and Mossotti's relation.", "Tensors have x along a and y in the plane of a and b, and a Born tensor is that of the atom at its site's listed position, with a row for each direction of the field. An element's sites are numbered in the structure's order.", "The structure's stability wasn't tested in HSE06.", "The remaining notes are on the crystal's structure and ground state.", "r²SCAN can choose the wrong magnetic order, or give one to a crystal that really has none."], "caution": "Some of these results are doubtful; see the notes after them.", "structure": {"cell": {"a": 10.648}, "sites": [["Ag", "4a", 0, 0, 0], ["Ga", "4c", 0.25, 0.25, 0.25], ["Cr", "16e", 0.6287, 0.6287, 0.6287], ["Se", "16e", 0.3838, 0.3838, 0.3838], ["Se", "16e", 0.8616, 0.8616, 0.8616]], "relaxed_in": "r²SCAN", "starting_structure": "a guess, made by putting other elements into another crystal's structure, and relaxing or resizing it with learned potentials"}, "values": {"electronic_permittivity": 9.7, "refractive_index": 3.12, "principal_refractive_indices": [3.115, 3.115, 3.115], "birefringence": 0.0, "reflectance_below_the_gap": 0.264, "electronic_polarisability_Å3_per_formula_unit": 53.6, "electronic_permittivity_tensor": [[9.7, 0, 0], [0, 9.7, 0], [0, 0, 9.7]], "born_charges_e": [{"site": "Ag", "mean": 0.88}, {"site": "Ga", "mean": 3.03}, {"site": "Cr", "mean": 1.96, "tensor": [[1.96, 0.56, 0.56], [0.56, 1.96, 0.56], [0.56, 0.56, 1.96]]}, {"site": "Se1", "mean": -1.94, "tensor": [[-1.94, -0.32, -0.32], [-0.32, -1.94, -0.32], [-0.32, -0.32, -1.94]]}, {"site": "Se2", "mean": -1.0, "tensor": [[-1.0, 0.11, 0.11], [0.11, -1.0, 0.11], [0.11, 0.11, -1.0]]}]}, "ground_state": {"method": "r²SCAN", "program": "dft", "energy_above_hull_meV_per_atom": 0, "magnetic_order": "ferromagnetic"}, "notes_on_the_results": {"notes": ["The field's first k-mesh was too coarse, so HSE06's response is from a finer one. The DFT code puts the error of ε∞ from its k-points at 0.13, or 1.3% of its mean, which is within the 5% that we allow.", "Where the gap without exact exchange is narrow or closed, as it is here, HSE06's electronic permittivity can be far off.", "The remaining notes are on the crystal's structure and ground state.", "The gap depends on the magnetic order: on the k-points of the final runs in r²SCAN, an order with opposed spins at +1.1 meV per Cr has a gap about 0.6 eV wider than the given order's.", "Calculated moments can open a gap as narrow as this crystal's in one that is really a metal, as r²SCAN's do in TaSe₂, though a real gap may also be wider."]}, "run_times": {"this_property": ["HSE06 single point (14 atoms, 3×3×3 k-mesh, spin-polarised): 37 s on 16 vCPUs (AMD EPYC).", "HSE06 DFPT permittivity and Born charges with their ground state, 2 runs (14 atoms, 2×2×2 k-mesh for the exact exchange in that response, spin-polarised): 14 min (3×3×3 k-mesh, 6×6×6 k-mesh for the field's response in a reduced basis) and 42 min (5×5×5 k-mesh, 10×10×10 k-mesh for the field's response in a reduced basis) on 32 vCPUs (AMD EPYC).", "Together these used 30 vCPU-hours."]}}